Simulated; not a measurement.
{"formula": "La4SnBiN", "space_group": "Cmcm", "property": "Bader charges", "method": {"name": "r²SCAN+rVV10, with Bader's analysis of the density", "program": "our DFT code", "known_error": "In our tests on over 100 crystals, our DFT code's and VASP's mean charges of an element differed by 0.01 e in the median, and by about 0.3 e at most, in perchlorates, where our DFT code's match a calculation with all the electrons."}, "notes": ["Sites are numbered by element in the order of the structure's list, and are given only where an element's atoms differ by 0.05 e or more.", "A Bader charge is not an oxidation state: in a salt it's usually smaller, and in an alloy it also counts how the atoms share the space.", "Our own script averages the atoms' charges, and gives any maximum of the density on a bond between two like atoms of a non-metal or metalloid to those atoms.", "Electrons between the atoms, as in an electride, count as an atom's unless the density has a maximum there.", "The values leave out spin–orbit coupling.", "The remaining notes are on the crystal's structure and ground state.", "r²SCAN+rVV10 can give a metal moments that are too large, or that the real one lacks, and can choose the wrong order."], "structure": {"cell": {"a": 6.897, "b": 17.839, "c": 6.869}, "sites": [["La", "4c", 0, 0.0709, 0.25], ["La", "4c", 0, 0.4145, 0.25], ["La", "8d", 0.25, 0.25, 0], ["Sn", "4c", 0, 0.8884, 0.25], ["Bi", "4c", 0, 0.6087, 0.25], ["N", "4c", 0, 0.2798, 0.25]], "relaxed_in": "r²SCAN+rVV10", "starting_structure": "a calculated one from the Alexandria database"}, "values": {"mean_charges_e": {"La": 1.38, "Sn": -2.0, "Bi": -1.75, "N": -1.78}, "charges_of_unlike_sites_e": {"La1": 1.3, "La2": 1.55, "La3": 1.34}, "mean_basin_volumes_Å3": {"La": 25.5, "Sn": 46.7, "Bi": 47.3, "N": 15.4}}, "ground_state": {"method": "r²SCAN+rVV10", "program": "our DFT code", "energy_above_hull_meV_per_atom": 63, "magnetic_order": "ferromagnetic"}, "run_times": {"this_property": ["Our DFT code, r²SCAN+rVV10 single point with Bader charges (14 atoms, 200 k-points, spin-polarised): 2.2 min on 16 vCPUs (Intel Xeon)."]}}